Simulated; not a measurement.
{"formula": "Sc4SeS3", "space_group": "P6_3/mmc", "property": "electron–phonon coupling and superconductivity", "method": {"name": "Harmonic phonons and their coupling to the electrons by linear response in r²SCAN, without spin–orbit coupling, and then the isotropic Eliashberg equations, with an assumed μ* of 0.13, the conventional value (arXiv:cond-mat/9604124), which we take at the phonons' root mean square energy", "program": "dft", "known_error": "In our tests on 39 superconductors it gave 0.3 to 5.5 times the measured transition temperature, and typically 1.3 times, on 20 its λ was typically 1.5 times the value inferred from experiment, and a few metals that hardly superconduct, or don't, got transitions of up to 12 K."}, "notes": ["The mesh of phonons stands for a supercell 11 Å wide. The electrons' smearing of 0.4 eV, with which the phonons were calculated, can hide a weak charge-density wave. For the sums over the Fermi surface, the phonons and their coupling were interpolated onto a much denser mesh.", "A transition temperature of zero means that none was found down to 0.1 K.", "Our own script gets the gap at 0 K, which is Δ and not 2Δ, from the isotropic transition by Mitrović's fit, the coherence length from that gap, and the penetration depth from λ and the plasma energy, as means over directions for a crystal without defects."], "caution": "Some of these results are doubtful; see the notes after them.", "values": {"electron_phonon_coupling_lambda": 0.37, "lambda_by_the_element_that_moves": {"Sc": 0.23, "Se": 0.06, "S": 0.08}, "three_lowest_branches_share_of_lambda_percent": 15, "most_strongly_coupled_share_of_the_zone_that_gives_half_of_lambda_percent": 36, "superconducting_temperature_K": 0.19, "superconducting_temperature_at_other_mu_star_K": {"0.10": 0.55, "0.16": 0}, "superconducting_temperature_anisotropic_K": 0.22, "superconducting_temperature_by_mcmillans_formula_K": 0.21, "superconducting_temperature_by_allen_and_dynes_formula_K": 0.22, "superconducting_gap_meV": 0.029, "london_penetration_depth_nm": 79, "coherence_length_nm": 2100, "sommerfeld_coefficient_with_phonon_enhancement_mJ_per_K2_per_mol_of_formula_units": 10, "states_of_both_spins_at_fermi_level_per_eV_per_atom": 0.39, "plasma_energy_eV": 2.9, "root_mean_square_fermi_speed_1e6_m_per_s": 0.39, "coupling_weighted_logarithmic_mean_phonon_energy_meV": 21, "coupling_weighted_root_mean_square_phonon_energy_meV": 23, "lambda_times_mean_square_phonon_energy_meV2": 200, "phonon_energy_below_which_half_of_lambda_lies_meV": 20, "highest_phonon_energy_meV": 44}, "structure": {"cell": {"a": 3.701, "c": 24.694}, "sites": [["Sc", "4e", 0, 0, 0.1785], ["Sc", "4f", "1/3", "2/3", 0.0642], ["Se", "2c", "1/3", "2/3", 0.25], ["S", "2a", 0, 0, 0], ["S", "4f", "1/3", "2/3", 0.6216]], "relaxed_in": "r²SCAN", "starting_structure": "a guess, made by putting other elements into another crystal's structure, and relaxing or resizing it with learned potentials"}, "ground_state": {"method": "r²SCAN", "program": "dft", "energy_above_hull_meV_per_atom": 12, "magnetic_order": "none"}, "notes_on_the_results": {"notes": ["The density of states is averaged over much less than 0.1 eV, and a mean over that range differs from it.", "The anisotropic transition temperature is from equations that let the gap vary over the Fermi surface, and follow the density of states away from the Fermi level. At a quarter of that temperature, the middle 90% of the states at the Fermi level have gaps of 0.023 to 0.042 meV, a spread of 57% of their mean. With a transition under 1 K, that spread is unsure, and isn't among the values.", "With an eighth of the points on the mesh for the Fermi surface, λ comes out within 1%, and the transition within 0.1 K. The density of states on the mesh for the Fermi surface is 3% below the converged one, so λ is probably about as much too low. The figure that is given for the states at the Fermi level is the converged one, and not the mesh's. The phonons' own mesh wasn't refined. The phonons were calculated directly at none of the wavevectors that would double the primitive cell, so an instability there could be missed.", "The remaining notes are on the crystal's structure and ground state.", "Learned potentials relaxed some other structures of this formula and put them higher, and DFT didn't calculate them, so one may still be lower."]}, "run_times": {"this_property": ["r²SCAN single point, 2 runs (16 atoms): 6 s (36 k-points) and 23 s (338 k-points) on 4 vCPUs (Intel Xeon).", "r²SCAN relaxation (16 atoms, 200 k-points, 3 steps): 9 s on 16 vCPUs (Intel Xeon).", "r²SCAN DFPT electron–phonon coupling with its ground state, Boltzmann resistivity and Eliashberg equations (16 atoms, 243 k-points, 9-point q-mesh, 4,608-point fine k- and q-mesh): 97 min on 60 vCPUs (Intel Xeon).", "Together these used 97 vCPU-hours."]}}